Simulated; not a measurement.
{"formula": "BaV2O5(SeO3)", "space_group": "Pnma", "property": "the band gap in LAK, TASK, mTASK or HLE17, semilocal stand-ins for a hybrid", "method": {"name": "a meta-GGA made for gaps, starting from the crystal as relaxed in r²SCAN", "program": "VASP 6.6.1", "settings": {"functional": "LAK"}, "run_in": "LAK", "in_general": "Each meta-GGA is self-consistent on the ground state's structure and magnetic order, without spin–orbit coupling. Against measured gaps, our mean signed errors for s–p semiconductors and for insulators over 4.5 eV were: TASK +0.1 and −0.5 eV, mTASK +0.4 and +0.5, LAK −0.2 and −2.4, HLE17 −0.3 and −1.7, and r²SCAN −0.6 and −2.5. All were low for oxides with empty d shells, and TASK averaged −0.7 in oxides and fluorides. VASP gives the levels, and our own scripts find the band edges. Any check in GPAW calls Libxc through a wrapper of our own for LAK and HLE17, and makes some of its PAW files afresh."}, "structure": {"cell": {"a": 14.051, "b": 5.366, "c": 9.02}, "sites": [["Ba", "4c", 0.0784, 0.25, 0.199], ["V", "4c", 0.2868, 0.25, 0.4404], ["V", "4c", 0.3391, 0.25, 0.0313], ["Se", "4c", 0.1021, 0.25, 0.7798], ["O", "4c", 0.2754, 0.25, 0.1878], ["O", "4c", 0.3043, 0.25, 0.614], ["O", "4c", 0.451, 0.25, 0.079], ["O", "4c", 0.4851, 0.25, 0.7373], ["O", "8d", 0.112, 0.0041, 0.9061], ["O", "8d", 0.1932, 0.0133, 0.4226]], "relaxed_in": "r²SCAN", "starting_structure": "a measured one from the Crystallography Open Database"}, "values": {"band_gap_in_LAK_in_eV": 2.21, "excess_of_the_least_direct_gap_over_the_band_gap_in_LAK_in_eV": 0.07}, "notes_on_the_results": {"notes": ["Band gap in LAK, by VASP, on the structure that r²SCAN gave: 2.21 eV, indirect, from the zone-boundary point k = (0, 0.5, 0.5) to Γ. The least direct gap is 2.29 eV, at Γ. Here k is in the reciprocal axes of the conventional cell.", "Band gap in r²SCAN itself, by our DFT code in the ground state: 2.13 eV, indirect, from the zone-boundary point k = (0, 0.5, 0.5) to Γ."]}, "run_times": {"this_calculation": ["VASP, LAK ground state and band-edge search (48 atoms, 16 k-points): 2.0 h on 16 vCPUs (Intel Xeon)."]}}